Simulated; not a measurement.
{"formula": "CH3CeO7S", "space_group": "P4_3", "property": "magnetic ordering temperature, exchange couplings and magnons", "method": {"name": "r²SCAN+U (U = 1 eV on Ce) fit to collinear orders' energies, with a classical Monte Carlo", "program": "The DFT code and UppASD 6.0.2", "known_error": "Our tests had too few crystals with such spins to give its error."}, "notes": ["These values belong to the calculated collinear order, which may well not be the real one, and another order would have others.", "The couplings are from the energies of collinear orders, with the relaxed crystal held. 13 runs were made, in cells of up to 104 atoms. The k-meshes have 8 to 16 points.", "The remaining notes are on the crystal's structure and ground state.", "In our tests on UO₂, CeO₂ and CeF₃, the gap in r²SCAN+U was about 1 to 3 eV too narrow (against the measured gaps in Chen and Kaltsoyannis, J. Phys. Chem. C 126, 11426, 2022; Lukens et al., Chemical Science, 2023; and Itoh et al., Journal of Luminescence, 2009).", "r²SCAN+U can choose the wrong magnetic order, or give one to a crystal that really has none."], "caution": "The crystal's structure or ground state is in some doubt; see the notes after the results.", "structure": {"cell": {"a": 6.983, "c": 11.774}, "sites": [["Ce", "4a", 0.11, 0.3594, 0], ["H", "4a", 0.0098, 0.8434, 0.9582], ["H", "4a", 0.1743, 0.5952, 0.7734], ["H", "4a", 0.3745, 0.5373, 0.8188], ["C", "4a", 0.0961, 0.8496, 0.0359], ["S", "4a", 0.2502, 0.3865, 0.3087], ["O", "4a", 0.0117, 0.8538, 0.3239], ["O", "4a", 0.1298, 0.3396, 0.2096], ["O", "4a", 0.1309, 0.4626, 0.4009], ["O", "4a", 0.1403, 0.6968, 0.0856], ["O", "4a", 0.2113, 0.6541, 0.5993], ["O", "4a", 0.2426, 0.5621, 0.8424], ["O", "4a", 0.3943, 0.5345, 0.2767]], "relaxed_in": "r²SCAN+U (U = 1 eV on Ce)", "starting_structure": "a measured one from the Crystallography Open Database"}, "values": {"curie_temperature_K": null}, "ground_state": {"method": "r²SCAN+U", "program": "dft", "energy_above_hull_meV_per_atom": 42, "magnetic_order": "ferromagnetic", "kind_of_order_is_decided_in_this_method": false}, "notes_on_the_results": {"notes": ["Because of the f moments of Ce, none of the figures below is given as a value.", "They are fitted to E = −Σ J e·e over pairs of unit vectors, so a positive J favours parallel spins. There are 7 couplings, out to 7.1 Å, which take in those of longer bonds. Of the couplings, 2 are too small to tell from none, and taken as none. The fit misses the energies by 0.00 meV per spin, where those energies span 0.02 meV per spin. The spins are Ce 1.0 μB, by the orders' net moments. Spin–orbit coupling is left out, and the functional describes the f moments of Ce badly, so what follows may be far from the truth.", "No coupling reaches 0.01 meV, so its spins are as good as free, and there are no values.", "The remaining notes are on the crystal's structure and ground state.", "The magnetic order is undecided, since the lowest states are too close to rank with confidence."]}, "run_times": {"this_property": ["r²SCAN+U single point, 13 runs (spin-polarised): from 63 s (52 atoms, 16 k-points) to 5.2 min (104 atoms, 8 k-points) on 16 vCPUs (AMD EPYC), summing to 38 min."]}}